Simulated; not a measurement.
{"formula": "Mg3V2O8", "space_group": "Cmce", "property": "pair of antisites", "of": {"defect": "Mg and V on each other's sites", "charge": 0}, "method": {"name": "r²SCAN supercell, relaxed in a fixed cell", "program": "dft", "known_error": "It wasn't checked against measurement; in seven tests a larger cell changed it by up to 0.34 eV, and may change it by more where the two atoms aren't neighbours or leave their sites."}, "notes": ["Two nearby atoms of unlike elements, from among Mg and V, were exchanged in a supercell of 78 atoms that repeats every 10.3 Å, and all atoms were relaxed in the fixed cell.", "Only the neutral defect was calculated, though in a crystal with a gap a charged one may cost less.", "An element's sites are numbered in the order in which the structure lists them.", "The remaining notes are on the crystal's structure and ground state.", "In our tests on thirteen oxides of pentavalent V, the gap in r²SCAN was from 13% narrower than the measured one to 30% wider, and more often wider."], "caution": "The crystal's structure or ground state is in some doubt; see the notes after the results.", "structure": {"cell": {"a": 6.031, "b": 11.438, "c": 8.29}, "sites": [["Mg", "4a", 0, 0, 0], ["Mg", "8e", 0.25, 0.1357, 0.25], ["V", "8f", 0, 0.1203, 0.6198], ["O", "8f", 0, 0.0025, 0.2459], ["O", "8f", 0, 0.2481, 0.7264], ["O", "16g", 0.2286, 0.1176, 0.5011]], "relaxed_in": "r²SCAN", "starting_structure": "a calculated one from the Materials Project"}, "values": {"energy_to_exchange_two_nearby_atoms_eV": 4.84}, "ground_state": {"method": "r²SCAN", "program": "dft", "energy_above_hull_meV_per_atom": 0, "magnetic_order": "none"}, "notes_on_the_results": {"notes": ["The cheapest pair is Mg2–V (3.42 Å), whose exchange takes 4.84 eV.", "The mean distance to the atoms that were nearest to each site goes from 2.09 to 1.91 Å with V on Mg2's site (6 O, which end at 1.65 to 2.16 Å) and from 1.72 to 1.97 Å with Mg on V's site (4 O, which end at 1.85 to 2.15 Å). The distances that shorten by 0.4 Å or more, to under 3.6 Å, are 1 O–V from 2.10 to 1.65 Å, 1 O–V from 3.21 to 2.13 Å, 1 O–O from 2.85 to 2.42 Å and 1 O–O from 3.85 to 3.06 Å. One O atom moves by 0.8 Å.", "The crystal's gap in r²SCAN is 3.72 eV, and the swap leaves 10.0 electrons in it, about 0.6 eV above the valence band (from 0.3 to 0.8 eV in this cell), and 2.0 electrons in it, about 1.6 eV above the valence band, and 2.0 empty states in it, about 2.2 eV above the valence band, and 4.0 empty states in it, about 2.7 eV above the valence band. Further empty levels lie down to about 0.3 eV under the conduction band, and further filled levels lie up to about 0.2 eV above the valence band.", "A learned potential (PET-OMat) gave DFT its first guesses, and found no other low minimum by pushing the atoms around this pair, leaving aside any in which it goes back. Also relaxed: Mg1–V (3.46 Å), 0.01 eV higher; Mg2–V (3.35 Å), 0.10 eV higher; Mg2–V (3.47 Å), 1.04 eV higher; Mg1–V (3.44 Å), 1.12 eV higher.", "The remaining notes are on the crystal's structure and ground state.", "Learned potentials relaxed some other structures of this formula and put them higher, and DFT didn't calculate them, so one may still be lower."]}, "run_times": {"this_property": ["The learned potential PET-OMat, relaxations of a supercell with an antisite pair (78 atoms, 5 defect positions): 1.9 min on 16 vCPUs (AMD EPYC).", "r²SCAN relaxation in a fixed cell, 8 runs (78 atoms, 9 k-points): from 2.4 min (4 steps) to 20 min (spin-polarised, 13 steps) on 16 vCPUs (AMD EPYC), summing to 76 min.", "r²SCAN relaxation in a fixed cell (78 atoms, 9 k-points, spin-polarised, 13 steps): 36 min on 32 vCPUs (AMD EPYC).", "r²SCAN single point, 13 runs: from 11 s (26 atoms, 72 k-points) to 4.5 min (78 atoms, 24 k-points, spin-polarised) on 16 vCPUs (AMD EPYC), summing to 31 min.", "r²SCAN single point (26 atoms, 3×3×3 k-mesh): 5 s on 4 vCPUs (AMD EPYC).", "r²SCAN relaxation in a fixed cell, with its SCF unconverged (78 atoms, 9 k-points, spin-polarised, 2 steps): 11 min on 16 vCPUs (AMD EPYC).", "Together these used 51 vCPU-hours.", "Its runs, timed or not, include those on the perfect crystal."]}}